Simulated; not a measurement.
{"property": "core-level binding energies and their shifts (XPS)", "surface": "bare Ge(100), with buckled dimers (p(2×2))", "species": "Pt(MeCp)Me3 (trimethyl(methylcyclopentadienyl)platinum), adsorbed whole. Its Pt is bonded to 2 Ge of the surface; 1 of its C is bonded to 1 Ge of the surface. Within the adsorbate 3 Pt–C bonds opened.", "structure_from": "r²SCAN+rVV10 in our DFT code relaxed it, after a search with a learned potential. It's the lowest structure found in which the adsorbate stays whole, but the search also met a lower product of a reaction. In that functional it lies at -1.70 eV from the clean slab and the free adsorbate.", "series": ["Core levels after adsorption of Pt(MeCp)Me3 on the bare (100) faces of group IV, changing the crystal", "Core levels after adsorption of Pt(MeCp)Me3 on Ge(100), changing how the surface is ended"], "slab": "The slab was cut from the bulk crystal, with 7 atomic layers and an H-capped back. The lowest 2 layers and their H are held. Here its cell has 56 Ge, 32 H, Pt and 9 C in all, on 1.28 nm², which makes 0.78 of the added species per nm². The p(2×2) buckling stands in for the real face's closely related c(4×2).", "definition": "A binding energy is the energy that takes one electron out of that atom's core shell, with the other electrons relaxed and the nuclei held, as in the main line of an X-ray photoelectron spectrum (XPS). It counts from the clean face's vacuum level, with the substrate's own lines held where they are on the clean face, as spectra are aligned in practice. A measured spectrum counts from the sample's Fermi level, and so lies several eV lower, so it's the distances between the lines here, the substrate's included, that compare with one. A shift is this line less the other, so that a positive one is a higher binding energy. Its initial-state part is the change in the depth of the shell's Kohn–Sham level without a hole, and its final-state part is the rest, which is negative where the hole is better screened. Satellites, multiplets and vibrations are left out.", "method": "Plane-wave PAW DFT in VASP 6.6.1, in r²SCAN, HSE06 and PBEsol, all on that one structure, with a cutoff of 450 eV, real-space projectors, Gaussian smearing of 0.05 eV, a shifted 2×2 mesh, and the Coulomb kernel cut off across the vacuum. The PAW files are Ge_d, H, Pt and C. Each energy is the difference of two self-consistent total energies, with and without the hole (ΔSCF). The hole is spherical and has no spin, and the rest of the core is frozen. The runs have no spin. The electron leaves the slab. Our own classical correction turns the thin slab, with a hole in every cell, into a thick solid with one hole. It treats the hole as a charge in a layered dielectric (after Komsa and Pasquarello, Phys. Rev. Lett. 110, 095505, 2013), whose permittivity is the slab's own answer to a field in r²SCAN. With a hole the bands' fillings are held, with few or no empty bands, so VASP's warnings of too few bands and of their order are expected. The energy is minimised until a step gains under 3 meV, or for at most 16 steps (twice, if those still gain over 30), in PBEsol from the ground state's orbitals, and then in each other functional from the last one's. That aims at the state which grows out of the ground state, though where the hole pulls an empty level down, electrons can drift into it. Ge's 3d shell is in the valence, so a hole in its 3p shell stands in for one in 3d. HSE06 took one point of that mesh, plus r²SCAN's change from there to the whole mesh. Charges are Bader's, from critic2, and count the hole's own. They're only a rough guide to a shift, since a hole makes its atom's basin swell, and the border between two atoms of one element moves easily. So a species' gain of Bader electrons overstates what the hole draws from the slab, most of all where its atom is bonded to the surface. A bond here is a distance within about 0.4 Å of the sum of two covalent radii.", "scale": "The calculation gives only differences, so each functional is made to match one measured line of each element, which no shift depends on: Pt 4f7/2 at 71.07 eV from the Fermi level in platinum (as given by NIST Technical Note 1289), with HSE06 made to match r²SCAN on Pt(MeCp)Me3 gas instead; C 1s at 290.84 eV in CH4 gas (as given by Wang and Chong, 2025); Ge 3d5/2 at 36.85 eV in GeH4 gas (our estimate from the unresolved doublet's 36.9 eV in Perry and Jolly, 1973, on a later calibration). ", "known_errors": "Our lab check was on bare and ended faces of Si, Ge, diamond and SiC, small organic molecules on Si and Ge, and bare III–V faces. r²SCAN missed 31 measured shifts between two lines of one element in one sample by 0.12 eV on average, or 25% of their mean size (HSE06 by 0.12 eV and PBEsol by 0.14 eV), and by 0.6 at most, and had the right sign in 24 of the 25 of 0.2 eV or more. It missed 6 distances between lines of unlike elements by 0.17 eV on average, or 0.06% (HSE06 by 0.16 eV and PBEsol by 0.24 eV), and by 0.3 at most. In a change of those from one species or surface to another it missed by 0.23 eV, or 25% of the changes' mean size. That met our own marks. It had no case like this one, with such a species on this sort of substrate, so these values' errors may be larger. A transition metal's own line in a compound is less sure: r²SCAN missed 6 measured shifts of Ti, Cr, Fe and Co between gases by 0.45 eV on average, or 18% (HSE06 by 0.30 eV). The scale of Pt is set in a metallic crystal, and carries over to other materials less well. On such scales r²SCAN's binding energies of gases were off from measurements by -0.1 to +0.1 eV for Sn, -1.2 to -0.3 eV for Ti, -1.1 to -0.3 eV for Cr, +0.3 to +0.4 eV for Fe and +0.2 to +0.9 eV for Co (at most 0.3%), and no other element was tested. A distance between such a line and another element's has that error too, and shifts between like compounds should be surer. On the molecules by which we chose the PAW files, r²SCAN's shifts differed on average from those of all-electron PySCF, whose whole core relaxes, by 0.03 eV for Pt (2%; 3 molecules; 0.05 eV in the final-state part alone), 0.05 eV for C (1%; 10 molecules; 0.03 eV in the final-state part alone) and 0.04 eV for Ge (1%; 5 molecules; 0.10 eV in the final-state part alone). In tests on a few insulators and semiconductors, a line moved by 0.03 eV on average and 0.16 at most with the holes twice as far apart, at the same coverage (21 holes, in PBEsol); by 0.03 eV on average and 0.10 at most with a thicker slab (9 holes, in PBEsol); by 0.01 eV on average and 0.08 at most with a finer k-mesh (15 holes, in PBEsol); by 0.03 eV on average and 0.13 at most with a cutoff of 600 eV and exact projectors (9 holes, in r²SCAN). No shift of a surface species from a free molecule was checked against measurements, and such a one also has the error of the face's vacuum level. The lines are for this coverage, and include the field of the species in the other cells. In three PBEsol tests outside metals, a quarter of the coverage moved a line by 0.14 to 0.37 eV, or 14 to 27% of the species' change to the vacuum level. A line also depends on its structure: bonds 0.02 Å shorter moved one molecule's Hf 4f by 0.22 eV.", "doubts_on_the_structure": ["It counts as whole, but has 3 Pt–C bonds stretched by over 18%, and so has gone part of the way to a reaction."], "substrate": {"about": "Its own lines are of a hole on one atom near the clean slab's middle, which is only 4 Å under its outermost atoms, moved by their initial-state shifts to the mean of that element's atoms there.", "binding_energy_eV": {"Ge 3d5/2": {"r²SCAN": 33.8, "HSE06": 33.82, "PBEsol": 33.82}}, "standard_deviation_of_those_atoms'_levels_in_r²SCAN_eV": {"Ge": 0.07}, "electronic_permittivity_in_the_slab's_middle_in_r²SCAN": 15.2, "change_of_the_vacuum_level_from_the_clean_face's_in_r²SCAN_eV": -0.54}, "lines": [{"line": "Pt 4f7/2", "atom": "Pt1", "which_is": "Pt in Pt(MeCp)Me3, bonded to 4 C, and to 2 Ge of the surface", "atoms_like_it_with_itself": 1, "bond_lengths_ang": {"C": [2.06, 2.09, 2.11, 2.49], "surface Ge": [2.62, 2.64]}, "height_over_the_clean_face's_outermost_heavy_atom_ang": 1.7, "binding_energy_eV": {"r²SCAN": 77.73, "HSE06": 77.65, "PBEsol": 77.36}, "shifts": [{"from": "free Pt(MeCp)Me3's Pt bonded to 8 C", "eV": {"r²SCAN": -1.27, "HSE06": -1.35, "PBEsol": -1.35}, "initial-state_part_in_r²SCAN_eV": 0.82, "final-state_part_in_r²SCAN_eV": -2.09}], "in_r²SCAN": {"bader_charge_without_and_with_the_hole_e": [0.23, 0.18], "species'_gain_of_bader_electrons_with_the_hole": 0.52, "correction_for_the_hole's_images_already_included_eV": 2.52}}, {"line": "C 1s", "atom": "C2", "which_is": "C in Pt(MeCp)Me3, bonded to H and 2 C, and to Ge of the surface", "atoms_like_it_with_itself": 1, "bond_lengths_ang": {"H": [1.09], "C": [1.48, 1.48], "surface Ge": [2.07]}, "height_over_the_clean_face's_outermost_heavy_atom_ang": 1.4, "binding_energy_eV": {"r²SCAN": 289.22, "HSE06": 289.24, "PBEsol": 289.25}, "shifts": [{"from": "free Pt(MeCp)Me3's C bonded to H, 2 C and Pt (the one at 290.27 eV in r²SCAN, 1.41, 1.43 and 2.33 Å from its heavy neighbours)", "eV": {"r²SCAN": -1.04, "HSE06": -1.12, "PBEsol": -1.13}, "initial-state_part_in_r²SCAN_eV": 0.64, "final-state_part_in_r²SCAN_eV": -1.68}], "in_r²SCAN": {"bader_charge_without_and_with_the_hole_e": [-0.3, -1.21], "species'_gain_of_bader_electrons_with_the_hole": 0.44, "correction_for_the_hole's_images_already_included_eV": 2.56}}, {"line": "C 1s", "atom": "C3", "which_is": "C in Pt(MeCp)Me3, bonded to 3 H and Pt", "atoms_like_it_with_itself": 3, "bond_lengths_ang": {"H": [1.09, 1.09, 1.09], "Pt": [2.09]}, "height_over_the_clean_face's_outermost_heavy_atom_ang": 3.2, "binding_energy_eV": {"r²SCAN": 288.12, "HSE06": 288.08, "PBEsol": 288.17}, "shifts": [{"from": "free Pt(MeCp)Me3's C bonded to 3 H and Pt", "eV": {"r²SCAN": -1.16, "HSE06": -1.21, "PBEsol": -1.21}, "initial-state_part_in_r²SCAN_eV": 0.72, "final-state_part_in_r²SCAN_eV": -1.88}], "in_r²SCAN": {"bader_charge_without_and_with_the_hole_e": [-0.05, -1.07], "species'_gain_of_bader_electrons_with_the_hole": 0.49, "range_of_the_like_atoms'_initial-state_shifts_from_this_one_eV": [-0.11, 0.21], "correction_for_the_hole's_images_already_included_eV": 2.74}}, {"line": "C 1s", "atom": "C4", "which_is": "C in Pt(MeCp)Me3, bonded to H, 2 C and Pt", "atoms_like_it_with_itself": 1, "bond_lengths_ang": {"H": [1.08], "C": [1.38, 1.47], "Pt": [2.49]}, "height_over_the_clean_face's_outermost_heavy_atom_ang": 2.8, "doubt": "Its energy was slow to settle, probably as electrons drifted into a level that the hole pulls down. So every functional's value may include some or all of that transfer, and a measured line may be split, or lie higher. ", "binding_energy_eV": {"r²SCAN": 289.13, "HSE06": 289.2, "PBEsol": 289.15}, "shifts": [{"from": "free Pt(MeCp)Me3's C bonded to H, 2 C and Pt (the one at 290.01 eV in r²SCAN, 1.42, 1.43 and 2.33 Å from its heavy neighbours)", "eV": {"r²SCAN": -0.88, "HSE06": -0.91, "PBEsol": -0.98}, "initial-state_part_in_r²SCAN_eV": 0.75, "final-state_part_in_r²SCAN_eV": -1.63}], "in_r²SCAN": {"bader_charge_without_and_with_the_hole_e": [-0.06, -1.22], "species'_gain_of_bader_electrons_with_the_hole": 0.4, "correction_for_the_hole's_images_already_included_eV": 2.67}}, {"line": "C 1s", "atom": "C5", "which_is": "C in Pt(MeCp)Me3, bonded to H and 2 C", "atoms_like_it_with_itself": 1, "bond_lengths_ang": {"H": [1.08], "C": [1.36, 1.48]}, "height_over_the_clean_face's_outermost_heavy_atom_ang": 1.4, "doubt": "Its energy was slow to settle, probably as electrons drifted into a level that the hole pulls down. So every functional's value may include some or all of that transfer, and a measured line may be split, or lie higher. ", "binding_energy_eV": {"r²SCAN": 288.84, "HSE06": 288.9, "PBEsol": 288.87}, "shifts": [{"from": "free Pt(MeCp)Me3's C bonded to H, 2 C and Pt (the one at 289.97 eV in r²SCAN, 1.43, 1.43 and 2.33 Å from its heavy neighbours)", "eV": {"r²SCAN": -1.13, "HSE06": -1.16, "PBEsol": -1.23}, "initial-state_part_in_r²SCAN_eV": 0.63, "final-state_part_in_r²SCAN_eV": -1.76}], "in_r²SCAN": {"bader_charge_without_and_with_the_hole_e": [0.0, -1.21], "species'_gain_of_bader_electrons_with_the_hole": 0.31, "correction_for_the_hole's_images_already_included_eV": 2.6}}, {"line": "C 1s", "atom": "C6", "which_is": "C in Pt(MeCp)Me3, bonded to H and 2 C", "atoms_like_it_with_itself": 1, "bond_lengths_ang": {"H": [1.08], "C": [1.38, 1.48]}, "height_over_the_clean_face's_outermost_heavy_atom_ang": 2.4, "doubt": "Its energy was slow to settle, probably as electrons drifted into a level that the hole pulls down. So every functional's value may include some or all of that transfer, and a measured line may be split, or lie higher. ", "binding_energy_eV": {"r²SCAN": 289.17, "HSE06": 289.27, "PBEsol": 289.19}, "shifts": [{"from": "free Pt(MeCp)Me3's C bonded to H, 2 C and Pt (the one at 290.20 eV in r²SCAN, 1.41, 1.43 and 2.33 Å from its heavy neighbours)", "eV": {"r²SCAN": -1.03, "HSE06": -1.01, "PBEsol": -1.12}, "initial-state_part_in_r²SCAN_eV": 0.94, "final-state_part_in_r²SCAN_eV": -1.97}], "in_r²SCAN": {"bader_charge_without_and_with_the_hole_e": [-0.15, -1.21], "species'_gain_of_bader_electrons_with_the_hole": 0.38, "correction_for_the_hole's_images_already_included_eV": 2.62}}, {"line": "C 1s", "atom": "C7", "which_is": "C in Pt(MeCp)Me3, bonded to 3 C", "atoms_like_it_with_itself": 1, "bond_lengths_ang": {"C": [1.36, 1.47, 1.49]}, "height_over_the_clean_face's_outermost_heavy_atom_ang": 2.2, "doubt": "Its energy was slow to settle, probably as electrons drifted into a level that the hole pulls down. So every functional's value may include some or all of that transfer, and a measured line may be split, or lie higher. ", "binding_energy_eV": {"r²SCAN": 289.28, "HSE06": 289.35, "PBEsol": 289.3}, "shifts": [{"from": "free Pt(MeCp)Me3's C bonded to 3 C and Pt", "eV": {"r²SCAN": -1.25, "HSE06": -1.29, "PBEsol": -1.38}, "initial-state_part_in_r²SCAN_eV": 0.43, "final-state_part_in_r²SCAN_eV": -1.68}], "in_r²SCAN": {"bader_charge_without_and_with_the_hole_e": [-0.1, -1.21], "species'_gain_of_bader_electrons_with_the_hole": 0.35, "correction_for_the_hole's_images_already_included_eV": 2.6}}, {"line": "C 1s", "atom": "C8", "which_is": "C in Pt(MeCp)Me3, bonded to 3 H and C", "atoms_like_it_with_itself": 1, "bond_lengths_ang": {"H": [1.09, 1.09, 1.1], "C": [1.49]}, "height_over_the_clean_face's_outermost_heavy_atom_ang": 2.6, "binding_energy_eV": {"r²SCAN": 289.83, "HSE06": 289.82, "PBEsol": 289.74}, "shifts": [{"from": "free Pt(MeCp)Me3's C bonded to 3 H and C", "eV": {"r²SCAN": -0.98, "HSE06": -1.01, "PBEsol": -1.06}, "initial-state_part_in_r²SCAN_eV": 0.56, "final-state_part_in_r²SCAN_eV": -1.54}], "in_r²SCAN": {"bader_charge_without_and_with_the_hole_e": [0.01, -1.15], "species'_gain_of_bader_electrons_with_the_hole": 0.21, "correction_for_the_hole's_images_already_included_eV": 2.76}}, {"line": "Ge 3d5/2", "atom": "Ge9", "which_is": "surface Ge bonded to 3 Ge, and to Pt of the species", "atoms_like_it_with_itself": 2, "bond_lengths_ang": {"Ge": [2.45, 2.5, 2.54], "species Pt": [2.62]}, "height_over_the_clean_face's_outermost_heavy_atom_ang": -0.2, "binding_energy_eV": {"r²SCAN": 33.21, "HSE06": 33.24, "PBEsol": 33.31}, "shifts": [{"from": "the substrate's own line", "eV": {"r²SCAN": -0.59, "HSE06": -0.59, "PBEsol": -0.51}, "initial-state_part_in_r²SCAN_eV": -0.57, "final-state_part_in_r²SCAN_eV": -0.02}], "in_r²SCAN": {"bader_charge_without_and_with_the_hole_e": [0.07, -0.24], "range_of_the_like_atoms'_initial-state_shifts_from_this_one_eV": [0.0, 0.19], "correction_for_the_hole's_images_already_included_eV": 2.39}}, {"line": "Ge 3d5/2", "atom": "Ge10", "which_is": "surface Ge bonded to 3 Ge, and to C of the species", "atoms_like_it_with_itself": 1, "bond_lengths_ang": {"Ge": [2.44, 2.5, 2.5], "species C": [2.07]}, "height_over_the_clean_face's_outermost_heavy_atom_ang": -0.5, "binding_energy_eV": {"r²SCAN": 33.9, "HSE06": 33.94, "PBEsol": 33.91}, "shifts": [{"from": "the substrate's own line", "eV": {"r²SCAN": 0.1, "HSE06": 0.12, "PBEsol": 0.08}, "initial-state_part_in_r²SCAN_eV": 0.04, "final-state_part_in_r²SCAN_eV": 0.06}], "in_r²SCAN": {"bader_charge_without_and_with_the_hole_e": [0.33, 0.03], "correction_for_the_hole's_images_already_included_eV": 2.39}}], "agreement_of_the_functionals": {"shifts_whose_sign_they_agree_on": 9, "shifts_whose_sign_they_disagree_on": 0, "other_shifts_within_0.1_eV_of_zero_in_one_or_more": 1, "their_mean_span": "0.09 eV, or 9% of the shifts' mean size"}, "clean_face's_top_atoms'_binding_energies_in_r²SCAN_eV": ["Ge bonded to 3 Ge, 0.0 Å deep: 33.29", "Ge bonded to 4 Ge, 1.6 Å deep: 33.65", "Ge bonded to 3 Ge, 0.8 Å deep: 33.86"], "structure": {"about": "In Å, with z along the outward normal. The atoms with lines are numbered, and the rest of the species and the slab's nearest atoms follow.", "cell_ang": [[11.313, 0.0, 0.0], [0.0, 11.313, 0.0], [0.0, 0.0, 24.0]], "atoms": ["Pt1 0.00 0.00 0.00", "C2 -1.68 3.24 -0.30", "C3 1.39 0.56 1.45", "C4 -1.71 1.40 1.14", "C5 -3.03 2.62 -0.29", "C6 -0.91 2.41 0.65", "C7 -3.04 1.53 0.53", "C8 -4.18 0.64 0.86", "Ge9 0.94 1.48 -1.95", "Ge10 -0.81 3.24 -2.18", "H -3.89 3.03 -0.80", "H -4.36 0.62 1.94", "H -3.98 -0.40 0.56", "H -5.10 0.95 0.36", "H -1.53 0.82 2.03", "H 0.05 2.71 1.04", "H -1.67 4.30 -0.03", "C 1.36 -1.45 -0.54", "H 0.93 -2.11 -1.30", "H 1.63 -2.04 0.33", "H 2.26 -0.97 -0.94", "C -0.75 -1.44 1.34", "H -1.83 -1.36 1.43", "H -0.29 -1.29 2.32", "H -0.49 -2.44 0.98", "H 1.97 -0.32 1.75", "H 2.07 1.32 1.07", "H 0.85 0.94 2.32", "Ge -2.63 2.54 -3.65", "Ge 0.04 -0.10 -3.58", "Ge 0.07 5.32 -3.23", "Ge 2.83 2.66 -3.17", "Ge -1.59 -0.89 -1.90", "Ge 4.80 9.20 -1.71", "Ge -3.50 0.58 -2.54", "Ge 3.09 8.28 -3.33", "Ge 1.54 -1.65 -4.71", "Ge 2.26 6.12 -2.49"]}, "run_times": ["the ground state of a slab in VASP, in PBEsol and then r²SCAN, with its answer to a field (98 atoms): 1,372 s on 16 vCPUs (Intel Xeon).", "the ground state of a slab in VASP, in PBEsol and then r²SCAN and then HSE06 (98 atoms): 2,173 s on 16 vCPUs (AMD EPYC).", "a core hole of a slab in VASP, in PBEsol and then r²SCAN, 10 runs (98 atoms): 503 to 1,210 s each on 16 vCPUs (AMD EPYC, Intel Xeon).", "a core hole of a slab in VASP, in PBEsol and then r²SCAN and then HSE06, 10 runs (98 atoms): 1,332 to 1,944 s each on 16 vCPUs (AMD EPYC, Intel Xeon)."]}